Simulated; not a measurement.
{"formula": "MnNbRhSe4", "space_group": "Cm", "property": "electric field gradients and quadrupole couplings", "method": {"name": "r²SCAN", "program": "dft", "known_error": "In our tests on 74 crystals, none a known magnet or with a U, 83 quadrupole couplings lay typically 10% from the measured ones, but small ones can be far off, and in four salts with nearly degenerate d orbitals Fe's Mössbauer splittings were mostly 1.6 to 3 times too large."}, "notes": ["The gradients are for atoms at rest. Vzz is the tensor's principal value of largest size. A coupling is the size of eQVzz/h, for the isotope's tabulated quadrupole moment Q (Stone, IAEA, INDC(NDS)-0833, 2021). A site's number counts its element's sites in the structure's order.", "The gradients are those of the magnetic state, whose order, uneven filling of the orbitals or slight distortion can give a site a gradient or an asymmetry that the structure's symmetry forbids. Where it makes a site's atoms differ, the largest is given. An NQR line leaves out the hyperfine field of that order, which would split it.", "The remaining notes are on the crystal's structure and ground state.", "Without a U, r²SCAN can turn an insulating sulfide or selenide with moments into a metal, as r²SCAN did GaV₄S₈ in our tests, though most such metals had no gap in HSE06 either.", "r²SCAN can give a metal moments that are too large, or that the real one lacks, and can choose the wrong order."], "caution": "Some of these results are doubtful; see the notes after them.", "values": {"sites": {"Mn": {"Vzz_1e21_V_per_m2": -3.14, "asymmetry": 0.89, "isotope": "55Mn", "quadrupole_coupling_size_MHz": 25.1, "highest_NQR_line_MHz": 6.76}, "Rh": {"Vzz_1e21_V_per_m2": -12.3, "asymmetry": 0.17}, "Nb": {"Vzz_1e21_V_per_m2": 4.81, "asymmetry": 0.64, "Vzz_axis": "along c", "isotope": "93Nb", "quadrupole_coupling_size_MHz": 37.2, "highest_NQR_line_MHz": 6.0}, "Se1": {"Vzz_1e21_V_per_m2": 13.7, "asymmetry": 0.08}, "Se2": {"Vzz_1e21_V_per_m2": -8.39, "asymmetry": 0.93}, "Se3": {"Vzz_1e21_V_per_m2": -10.0, "asymmetry": 0.78}, "Se4": {"Vzz_1e21_V_per_m2": -13.2, "asymmetry": 0.01}}}, "structure": {"cell": {"a": 14.456, "b": 3.524, "c": 6.658, "beta": 121.27}, "sites": [["Mn", "2a", 0, 0, 0], ["Rh", "2a", 0.2249, 0, 0.3421], ["Nb", "2a", 0.7442, 0, 0.7038], ["Se", "2a", 0.0957, 0, 0.4897], ["Se", "2a", 0.3682, 0, 0.0306], ["Se", "2a", 0.64, 0, 1.0103], ["Se", "2a", 0.8618, 0, 0.5304]], "relaxed_in": "r²SCAN", "starting_structure": "a calculated one from the Open Quantum Materials Database"}, "ground_state": {"method": "r²SCAN", "program": "dft", "energy_above_hull_meV_per_atom": 84, "magnetic_order": "antiferromagnetic"}, "notes_on_the_results": {"notes": ["By Löwdin's projections, Nb's d orbitals hold 4.09 electrons, and dxy + dx²−y² − (dxz + dyz)/2 − dz² is +0.05, with z along the axis of Vzz. These counts move charge from anions to cations, so they compare only between sites with like neighbours, and to about 0.03 electron. A positive imbalance makes Vzz more positive, but uneven p orbitals, which aren't counted, often outweigh it.", "At Mn, Rh, Se1, Se2, Se3 and Se4, a coarser mesh of k-points may change the gradient by up to a quarter, or by 0.04 × 10²¹ V/m² where it is small.", "Where the asymmetry is near 1, Vzz's sign and axis say little.", "The remaining notes are on the crystal's structure and ground state.", "The crystal's relaxation moved far from the starting structure."]}, "run_times": {"this_property": ["r²SCAN single point with electric field gradients, 2 runs (14 atoms, spin-polarised): 2.2 min (7×7×7 k-mesh) and 3.8 min (9×9×9 k-mesh) on 16 vCPUs (AMD EPYC).", "r²SCAN single point (14 atoms, 392 k-points, spin-polarised): 2.4 min on 16 vCPUs (AMD EPYC).", "Together these used 2.2 vCPU-hours."]}}